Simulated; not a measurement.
{"formula": "Gd3Pt5", "space_group": "P-62m", "property": "Mössbauer parameters", "of": {"nucleus": "155Gd"}, "method": {"name": "r²SCAN", "program": "dft", "known_error": "In our tests its isomer shifts missed 17 measured ones by 0.02 mm/s on average, of a range of 0.7."}, "notes": ["The parameters are for atoms at rest. Velocities are for the γ ray of 86.5 keV. The coupling is eQVzz, for the ground level's tabulated quadrupole moment Q of +1270 mb (Stone, IAEA, INDC(NDS)-0833, 2021).", "The isomer shift is against a source in SmPd₃, from the density at the nucleus by a straight line that is fitted to the measured shifts of 17 sites. Thirteen of those sites are in closely related silicides, and none is in an oxide. In our tests on three metals, Vzz was 0.4 to 1.6 times the measured one.", "Spin–orbit coupling is left out, which can move the gradients at and beside Gd and Pt. In our tests it moved some heavy elements' by next to nothing, and Bi's in Bi₂Se₃ by over half.", "The gradients are those of the magnetic state, whose order, uneven filling of the orbitals or slight distortion can give a site a gradient or an asymmetry that the structure's symmetry forbids.", "The remaining notes are on the crystal's structure and ground state.", "r²SCAN can choose the wrong magnetic order in a metal."], "caution": "The crystal's structure or ground state is in some doubt; see the notes after the results.", "values": {"sites": {"Gd": {"isomer_shift_mm_per_s": 0.23, "quadrupole_coupling_mm_per_s": -6.43, "Vzz_1e21_V_per_m2": -14.6, "asymmetry": 0.38, "Vzz_axis": "along c"}}}, "structure": {"cell": {"a": 7.002, "c": 3.882}, "sites": [["Gd", "3f", 0.3661, 0, 0], ["Pt", "2d", "1/3", "2/3", 0.5], ["Pt", "3g", 0.7738, 0, 0.5]], "relaxed_in": "r²SCAN", "starting_structure": "a calculated one, made by putting other elements into a structure from the Materials Project or the Crystallography Open Database and relaxing it with the learned potential PET-OMat"}, "ground_state": {"method": "r²SCAN", "program": "dft", "energy_above_hull_meV_per_atom": 0, "magnetic_order": "antiferromagnetic", "kind_of_order_is_decided_in_this_method": false}, "notes_on_the_results": {"notes": ["No hyperfine field is given, since in our tests at Eu and Gd its contact part was 3 to 8 times the whole measured field.", "The remaining notes are on the crystal's structure and ground state.", "The magnetic order is undecided, since the lowest states are too close to rank with confidence."]}, "run_times": {"this_property": ["r²SCAN single point with electric field gradients, 2 runs (16 atoms, spin-polarised): 4.2 min (300 k-points) and 9.8 min (576 k-points) on 16 vCPUs (Intel Xeon)."]}}